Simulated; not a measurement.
{"formula": "Rb2Si2O5", "space_group": "C2/c", "property": "elastic stiffness", "method": {"name": "r²SCAN, from the stresses under small strains with the atoms relaxed, at 0 K", "program": "dft", "known_error": "In our tests of r²SCAN on semiconductors and insulators without moments, the bulk modulus was typically 6% from the measured one (167 crystals), and the shear modulus 4%, mostly too high (57)."}, "notes": ["The remaining notes are on the crystal's structure and ground state.", "The gap in r²SCAN is typically 20 to 30% too narrow, by our tests."], "caution": "Some of these results are doubtful; see the notes after them.", "structure": {"cell": {"a": 10.142, "b": 8.417, "c": 14.752, "beta": 89.79}, "sites": [["Rb", "8f", 0.0799, 0.1132, 0.1038], ["Rb", "8f", 0.1512, 0.4004, 0.5727], ["Si", "8f", 0.1142, 0.2056, 0.8191], ["Si", "8f", 0.1394, 0.4122, 0.2941], ["O", "4e", 0, 0.3482, 0.25], ["O", "4e", 0, 0.8632, 0.25], ["O", "8f", 0.0814, 0.1684, 0.9211], ["O", "8f", 0.1307, 0.3943, 0.7959], ["O", "8f", 0.1683, 0.3349, 0.3888], ["O", "8f", 0.2466, 0.3767, 0.2127]], "relaxed_in": "r²SCAN", "starting_structure": "a calculated one from the Materials Project"}, "values": {"bulk_modulus_GPa": null, "shear_modulus_GPa": null, "young_modulus_GPa": null, "poisson_ratio": null, "elastically_stable": null, "elastic_constants_GPa": null, "density_g_per_cm3": 3.24}, "measured": ["Measured on Rb2Si2O5 (amorphous): density 3.275 g/cm³."], "ground_state": {"method": "r²SCAN", "program": "dft", "energy_above_hull_meV_per_atom": 10, "magnetic_order": "none"}, "notes_on_the_results": {"notes": ["A strain of about 1% moves atoms by up to 0.96 Å, and that cell ends about 6 meV per atom below the relaxed crystal. So the crystal is unstable, or only a small barrier keeps it from a lower structure, and there are no reliable elastic constants. Atoms of the site O6, counting that element's sites in the structure's order, move furthest, one of them roughly along [101], under the strain ε₂ = +1%, ε₄ = +1.5% (x along a and y in the plane of a and b).", "A linear fit to the stresses all the same gives, in GPa, C₁₁ = 91.7, C₁₂ = 21.9, C₁₃ = 15.3, C₂₂ = 56.0, C₂₃ = 20.7, C₃₃ = 65.3, C₄₄ = 6.2, C₅₅ = 19.5, C₆₆ = 21.5, C₁₅ = 1.1, C₂₅ = −1.0, C₃₅ = −0.5, C₄₆ = 4.0 (atoms relaxed under strains of about 1%, x along a and y in the plane of a and b). Hill's mean of those gives a bulk modulus of 36.0 GPa and a shear modulus of 16.6 GPa. These numbers may be far off, and don't count as results.", "That fit includes the lower structure's stress, so its numbers aren't this crystal's.", "The remaining notes are on the crystal's structure and ground state.", "The crystal's relaxation moved far from the starting structure.", "The crystal lies 10 meV per atom above another structure of this formula, one built by analogy with a form of Cs₂Si₂O₅, in space group P2_1/c."]}, "run_times": {"this_property": ["r²SCAN relaxation in a fixed cell for the elastic constants, 8 runs (36 atoms, 30 k-points): from 27 s (6 steps) to 86 s (16 steps) on 16 vCPUs, summing to 7.0 min."]}}